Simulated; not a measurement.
{"formula": "Tl2CdUBr8", "space_group": "P2/m", "property": "magnetic ground state among collinear orders", "method": {"name": "r²SCAN+U (U = 1 eV on uranium)", "program": "dft", "known_error": "On oxides and halides of Ce and uranium we have tested it on only two measured magnets, which are too few to give its error."}, "notes": ["The moments are spins alone, and a site's is that within a sphere whose radius is about 0.4 of its atom's shortest bond.", "The values with spin–orbit coupling rest on a further run, with no atom moved and the spins started along c. All the others leave it out. A small change in an actinide's spin doesn't show that the coupling matters little.", "The moments on uranium are the spins alone, without the orbital moment, which opposes the spin and is usually as large or larger. The real moments on uranium, and their order, may be quite different, or they may vanish.", "In our tests on UO₂, CeO₂ and CeF₃, the gap in r²SCAN+U was about 1 to 3 eV too narrow (against the measured gaps in Chen and Kaltsoyannis, J. Phys. Chem. C 126, 11426, 2022; Lukens et al., Chemical Science, 2023; and Itoh et al., Journal of Luminescence, 2009)."], "caution": "Some of these results are doubtful; see the notes after them.", "structure": {"cell": {"a": 7.047, "b": 8.747, "c": 7.299, "beta": 93.06}, "sites": [["Tl", "2i", 0, 0.2352, 0], ["Cd", "1g", 0.5, 0, 0.5], ["U", "1h", 0.5, 0.5, 0.5], ["Br", "2m", 0.3063, 0, 0.1927], ["Br", "2n", 0.2883, 0.5, 0.169], ["Br", "4o", 0.266, 0.2666, 0.6283]], "relaxed_in": "r²SCAN+U (U = 1 eV on uranium)", "starting_structure": "a calculated one from the Alexandria database"}, "values": {"magnetic_order": "ferromagnetic", "kind_of_order_is_decided_in_this_method": false, "net_moment_μB_per_formula_unit": 2.0, "magnetisation_T": 0.052, "site_moments_μB": {"U": 1.97}, "with_spin_orbit": {"sizes_of_spin_moments_μB": {"U": 1.84}, "net_spin_moment_μB_per_formula_unit": 1.9}, "without_it_on_the_same_k_points": {"sizes_of_spin_moments_μB": {"U": 1.97}, "net_spin_moment_μB_per_formula_unit": 2.0}}, "ground_state": {"method": "r²SCAN+U", "program": "dft", "energy_above_hull_meV_per_atom": 70}, "notes_on_the_results": {"notes": ["The magnetic order is undecided, since the lowest states are too close to rank with confidence. One of them has opposed spins and no net moment, and the values are for another. The spins lie 7.0 Å or more apart and hardly couple, so they would be paramagnetic at all but the lowest temperatures.", "This is the lowest state found from nine collinear starts. With the full k-points, and relaxed only where that promised a gain, the best other state, in which the share of U–U pairs that are opposed is none at 7.05 Å, none at 7.30 Å and all at 8.75 Å, lies within 0.1 meV per U of it. The gap depends on the order: in r²SCAN+U and on the same k-points, another state, with opposed spins and no net moment, has a gap that is 0.06 eV wider.", "The electrons with a U may settle in several states, and this is the lowest that a search found in this cell."]}}